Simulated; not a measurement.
{"step": "Ni(NO)* → Ni* + NO*", "face": "NiSi₂(111)", "about": "Part of a network of reactions for the thermal atomic layer deposition of NiSi2 on itself. The slab was cut from the crystal at rev-vdW-DF2's lattice (a = 5.437 Å), and is 10.9 Å thick, with its lowest 50% of atoms held and Si outermost. In rev-vdW-DF2 it had the lowest surface energy of 18 endings of 9 low-index faces that aren't polar, each in its smallest cell, at chemical potentials midway between those of the film's equilibria with its two neighbouring solids. In rev-vdW-DF2's tests of this slab with Cl, CO and an adatom, a finer k-mesh than the energies' moved an energy of adsorption by up to 0.02 eV (2.5%), a wider cell (where the site was the same) by 0.009 eV (1.1%), and more held layers by 0.01 eV (1.2%), where the percentages are of those energies' mean size.", "method": "Plane-wave PAW DFT in our DFT code. rev-vdW-DF2 made the structures and vibrations, from starts that learned potentials proposed, and r²SCAN+rVV10, optB88-vdW and RPBE are single points on those structures. optB88-vdW is close kin to rev-vdW-DF2, so their agreement shows little, and RPBE has no dispersion, so it binds large fragments too weakly. A star marks what is adsorbed. Each fragment is alone in its cell on a clean face, where a film that grows is crowded and rough. Energies are electronic, with no zero-point energy unless they say so. The slab is Ni36Si72, with its lowest 54 atoms held, in a cell of 1.15 nm² by 27.5 Å, with a dipole correction. Its k-mesh is 2×2 shifted for structures and 3×3 shifted for energies, which are extrapolated from a Gaussian smearing of 0.2 eV. Each energy had a search for lower electronic states. rev-vdW-DF2's also tested for a magnet, and the other methods have spin only where it found one. Wavenumbers are with the slab held still, so by the reduced mass the stretch of a bond to one of its atoms is too low, by up to about half where that atom is much the lighter. Reactants and products are each at their lowest found, and apart, from runs that aren't among those timed here. Atoms count as bonded within 1.22 times the sum of their covalent radii plus 0.1 Å, and hollows of different stacking aren't told apart.", "search": "The learned potential PET-MAD began 18 scans and 40 guesses with the bonds half made, and refined the lowest, which it also tried at 24 other places. Another learned potential climbed from 32 copies of the lowest tops. DFT tried 2 of the lowest paths, and a lower one may exist. Moves between sites and conformers are taken to be faster than the step. One calculator jumped between all these structures, which is the likely cause of any warning on its trajectory's energy.", "known_errors": ["Against 15 barriers of small molecules on Ru, Rh, Ir and NiAl, derived from measurements (three are those of functionals that match molecular beams, one of them RPBE), the mean absolute error was 0.41 eV (46% of the mean size) in rev-vdW-DF2, 0.50 (55%) in r²SCAN+rVV10, 0.35 (39%) in optB88-vdW and 0.16 (18%) in RPBE. On average rev-vdW-DF2 put the 7 from the gas 0.56 eV (77%) too low, the 5 splittings on the surface 0.29 eV (31%) too low and the 3 recombinations 0.28 eV (22%) too high. In rev-vdW-DF2, 29 differences between them of over 0.2 eV (0.87 on average) were 58% off, and 86% had the right sign. So rev-vdW-DF2 missed our pass mark (0.2 eV and 25%, with differences under 50% off and 85% right in sign). RPBE met it. Trends between faces are barely tested. No measured case had a halogen, a precursor or a large ligand, or was on Mo or a silicide.", "In all 26 whole reactions that were checked against tabulated enthalpies (of metal halides, carbonyls and RuO₄), all four methods put the way from the gaseous precursor to the film too far uphill, by a mean 1.6 to 1.9 eV a molecule (47% to 57% of the mean size). Their spread doesn't show this error, and how it's shared among the steps is unknown.", "A random 162 steps were searched again on PET-MAD alone, about three times as hard and from another seed. In rev-vdW-DF2 its top was over 0.1 eV lower (about 14% of a typical barrier) in 24, and that much higher in 11. Only 10 of the lower ones were converged saddles that lead to the products, and those were at most 0.5 eV lower.", "As a test of the program alone, VASP made r²SCAN+rVV10 single points on the same structures for 1099 steps of smaller fragments without spin. Its barriers differed from our DFT code's by a mean 0.004 eV (0.6% of their mean size), and by at most 0.03."], "outcome": "The top is a saddle that was converged on DFT's forces, with a negative curvature along its mode. DFT relaxations from its two sides gave the structures before and after it. Those could stop at 0.05 eV/Å, so either may be a shelf and no true minimum.", "top_above_the_reactants_eV": {"rev-vdW-DF2": 0.53, "r²SCAN+rVV10": 0.66, "optB88-vdW": 0.39, "RPBE": 0.79, "range": "0.40 eV, 68% of their mean size (0.27 eV without RPBE)"}, "reaction_energy_eV": {"rev-vdW-DF2": -0.19, "r²SCAN+rVV10": -0.07, "optB88-vdW": -0.36, "RPBE": 0.15, "range": "0.51 eV, 265% of their mean size (0.29 eV without RPBE)", "signs": "differ, but only by RPBE's"}, "rates": {"about": "By transition-state theory, at kT/h over the highest in free energy of the top and the two sides, with no tunnelling, diffusion or count of equivalent paths. Where two fragments meet, a constant is per site, and is to be multiplied by both coverages. The adsorbate's atoms vibrate harmonically on a rigid slab, with imaginary modes and those under 50 cm⁻¹ raised to that, which understates the entropy of what is loosely bound.", "°C": [200, 300, 400], "forward": {"rev-vdW-DF2_zero_point_change_to_the_top_eV": -0.04, "rev-vdW-DF2_prefactor_over_the_top_at_300_°C_per_s": "1.8e+11", "log10_rate_constant_per_s": {"rev-vdW-DF2": [6.1, 7.0, 7.6], "r²SCAN+rVV10": [4.7, 5.8, 6.6], "optB88-vdW": [7.6, 8.2, 8.7], "RPBE": [3.3, 4.7, 5.6], "range": [4.3, 3.5, 3.1], "range_without_RPBE": [2.9, 2.4, 2.1]}}, "backward": {"rev-vdW-DF2_zero_point_change_to_the_top_eV": -0.04, "rev-vdW-DF2_prefactor_over_the_top_at_300_°C_per_s": "1.4e+13", "log10_rate_constant_per_s": {"rev-vdW-DF2": [5.9, 7.2, 8.2], "r²SCAN+rVV10": [5.7, 7.0, 8.0], "optB88-vdW": [5.5, 6.9, 7.9], "RPBE": [6.7, 7.9, 8.7], "range": [1.2, 1.0, 0.8], "range_without_RPBE": [0.4, 0.3, 0.3]}}}, "in_rev-vdW-DF2": {"apart": {"Ni(NO)*": "Ni to 3 Ni and 4 Si", "Ni*": "Ni to 3 Ni and 4 Si", "NO*": "N to 2 Si; O to 1 Si"}, "along_the_path": {"before": {"eV_against_the_top_on_the_structures_mesh": -0.33, "parting_Ni1–N2_Å": 1.96, "bonded": "Ni to 3 Ni and 4 Si; N to 1 Ni and 1 Si; O to 1 Si"}, "top": {"eV_against_the_top_on_the_structures_mesh": 0.0, "parting_Ni1–N2_Å": 2.65, "bonded": "Ni to 3 Ni and 4 Si; N to 1 Si; O to 1 Si"}, "after": {"eV_against_the_top_on_the_structures_mesh": -1.02, "parting_Ni1–N2_Å": 3.75, "bonded": "Ni to 3 Ni and 4 Si; N to 2 Si; O to 1 Si"}}, "at_the_top": {"bonds_to_the_slab_Å": {"Ni1–Si(s)": [2.23, 2.27, 2.31, 2.32], "Ni1–Ni(s)": [2.58, 2.6, 2.6], "N2–Si(s)": [1.76], "O3–Si(s)": [1.77]}, "own_bonds_Å": {"N2–O3": 1.39}, "bader_charge_e": -1.83, "bader_charges_e": {"Ni1": -0.22, "N2": -0.73, "O3": -0.88}, "work_function_eV": {"clean": 4.74, "with_it": 5.21}, "d_band_centre_of_the_bonded_atoms_when_clean_eV": -2.67, "largest_move_of_a_slab_atom_Å": 0.37, "wavenumbers_cm-1": "102i 178 192 199 211 284 394 470 786", "structure_Å": "Ni1 0.00 0.00 0.58; N2 1.18 -2.10 1.69; O3 2.56 -2.26 1.64; Si(s) -0.14 0.02 -1.64; Ni(s) -1.98 -1.17 -0.64; Ni(s) 1.80 -1.00 -0.99; Ni(s) -0.12 2.23 -0.72; Si(s) 1.88 1.14 0.03; Si(s) 0.16 -2.28 0.26; Si(s) -2.00 1.08 0.12; Si(s) 3.50 -2.21 0.14"}}, "notes_on_the_results": {"doubts": ["NO* moves an atom of the slab by 0.84 Å, so it doesn't simply lie on the face as that was cut.", "The minimum just after the top lies 0.38 eV below the products apart, so the way back from there is that much higher."]}, "run_times": ["a search for a fragment's poses with the learned potential PET-MAD (111 atoms): 554 s on 16 vCPUs (AMD EPYC).", "a search for a step's saddles with the learned potential PET-MAD (111 atoms): 2,151 s on 16 vCPUs (AMD EPYC).", "rev-vdW-DF2 search for a saddle and its ends in our DFT code, with the learned potential PET-MAD choosing the steps (111 atoms): 971 s on 16 vCPUs (AMD EPYC).", "rev-vdW-DF2 relaxation of a slab in our DFT code (108 atoms): 33 s on 16 vCPUs (AMD EPYC).", "rev-vdW-DF2 single point on a slab in our DFT code, with a search for lower electronic states, 3 runs (108 to 111 atoms): 26 to 358 s each on 16 vCPUs (AMD EPYC).", "r²SCAN+rVV10 single point on a slab in our DFT code, with a search for lower electronic states, 2 runs (108 to 111 atoms): 128 to 160 s each on 16 vCPUs (AMD EPYC).", "optB88-vdW single point on a slab in our DFT code, with a search for lower electronic states, 2 runs (108 to 111 atoms): 47 to 72 s each on 16 vCPUs (AMD EPYC, Intel Xeon).", "RPBE single point on a slab in our DFT code, with a search for lower electronic states, 2 runs (108 to 111 atoms): 45 to 49 s each on 16 vCPUs (AMD EPYC).", "searches for saddles and their ends with a learned potential, and not DFT (111 atoms): 34 s on one shared H100.", "rev-vdW-DF2 force constants of an adsorbate by finite differences in our DFT code (111 atoms): 266 s on 16 vCPUs (AMD EPYC)."]}